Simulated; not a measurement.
{"formula": "Pd2NbGa", "space_group": "P4/mmm", "property": "plasma frequency and Fermi velocity", "method": {"name": "r²SCAN", "program": "The DFT code and BoltzTraP2 26.3.1", "known_error": "In our tests on 28 metals, its plasma frequencies missed the measured ones by 13% in the median and were mostly too high, most of all in the magnets Fe and FeSn, at 1.7 and 2.6 times the measured."}, "notes": ["BoltzTraP2 interpolated the bands from 5184 irreducible k-points. The sums over the Fermi surface are at 300 K, without spin–orbit coupling. The plasma frequency is Drude's, unscreened. All electrons are taken to have one mean free path λ, which isn't calculated. Correlations that make electrons heavier are left out."], "structure": {"cell": {"a": 2.87, "c": 7.396}, "sites": [["Pd", "2g", 0, 0, 0.2761], ["Nb", "1c", 0.5, 0.5, 0], ["Ga", "1d", 0.5, 0.5, 0.5]], "relaxed_in": "r²SCAN", "starting_structure": "a calculated one from the Alexandria database"}, "values": {"plasma_frequency_eV": 5.9, "rms_fermi_velocity_1e5_m_per_s": 5.89, "resistivity_times_mean_free_path_1e-16_ohm_m2": 9.0, "lowest_plasma_frequency_eV": 5.41, "highest_plasma_frequency_eV": 6.13, "resistivity_times_mean_free_path_along_best_axis_1e-16_ohm_m2": 8.06, "resistivity_times_mean_free_path_along_worst_axis_1e-16_ohm_m2": 11.7}, "ground_state": {"method": "r²SCAN", "program": "dft", "energy_above_hull_meV_per_atom": 74, "magnetic_order": "none"}, "notes_on_the_results": {"notes": ["The plasma frequency is 6.13 eV in the ab plane and 5.41 along c, with a root mean square of 5.90. On their own k-mesh, these sums have 0.58 states per eV and atom at the Fermi level.", "The resistivity times λ is 8.06 × 10⁻¹⁶ Ω m² in the ab plane and 11.7 along c, with a harmonic mean of 9.00."]}, "run_times": {"this_property": ["r²SCAN single point with band energies, 7 runs (4 atoms, 726 k-points): from 8 s (bands at 126 k-points) to 13 s (bands at 765 k-points) on 4 vCPUs (AMD EPYC), summing to 74 s.", "r²SCAN single point with band energies, 4 runs (4 atoms, 726 k-points): from 9 s to 14 s (both of those: bands at 1,728 k-points) on 16 vCPUs (AMD EPYC), summing to 44 s.", "BoltzTraP2, band interpolation and Boltzmann transport, 4 runs (4 atoms, 5 bands): from 12 s (126 irreducible k-points) to 41 s (1,956 irreducible k-points) on 4 vCPUs (AMD EPYC), summing to 86 s.", "BoltzTraP2, band interpolation and Boltzmann transport (4 atoms, 5 bands, 5,184 irreducible k-points): 2.0 min on 32 vCPUs (Intel Xeon).", "Together these used 87 vCPU-minutes."]}}